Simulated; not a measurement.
{"step": "ring-C6* → chain-C6*", "abbreviations": {"ring-C6": "a ring of bare carbon atoms, C6", "chain-C6": "a chain of bare carbon atoms, C6"}, "face": "IrSi(011)", "about": "Part of a survey of atoms and small clusters of C, B, Si and P, some with N or O, which a precursor or co-reactant might leave in the thermal atomic layer deposition of IrSi on itself. The slab was cut from the crystal at rev-vdW-DF2's lattice (a = 5.556, b = 3.295, c = 6.265 Å), and is 7.4 Å thick, with its lowest 50% of atoms held and Si outermost. In rev-vdW-DF2 it had the lowest surface energy, by only 1 to 3%, of 38 endings of 9 low-index faces that aren't polar, each in its smallest cell, at chemical potentials midway between those of the film's equilibria with its two neighbouring solids. In rev-vdW-DF2's tests of this slab with Cl, CO and an adatom, a finer k-mesh than the energies' moved an energy of adsorption by up to 0.03 eV (1.6%), and more held layers by 0.07 eV (4.1%), where the percentages are of those energies' mean size.", "method": "Plane-wave PAW DFT in our DFT code. rev-vdW-DF2 made the structures and vibrations, from starts that learned potentials proposed, and r²SCAN+rVV10, optB88-vdW and RPBE are single points on those structures. optB88-vdW is close kin to rev-vdW-DF2, so their agreement shows little, and RPBE has no dispersion, so it binds large fragments too weakly. A star marks what is adsorbed. Each fragment is alone in its cell on a clean face, where a film that grows is crowded and rough. Energies are electronic, with no zero-point energy unless they say so. The slab is Ir48Si48, with its lowest 48 atoms held, in a cell of 1.57 nm² by 22.5 Å, with a dipole correction. Its k-mesh is 2×2 shifted for structures and 2×2 shifted for energies, which are extrapolated from a Gaussian smearing of 0.2 eV. Each energy had a search for lower electronic states. rev-vdW-DF2's also tested for a magnet, and the other methods have spin only where it found one. Wavenumbers are with the slab held still, so by the reduced mass the stretch of a bond to one of its atoms is too low, by up to about half where that atom is much the lighter. Reactants and products are each at their lowest found, and apart, from runs that aren't among those timed here. Atoms count as bonded within 1.22 times the sum of their covalent radii plus 0.1 Å, and hollows of different stacking aren't told apart.", "search": "The learned potential PET-MAD began 18 scans and 40 guesses with the bonds half made, and refined the lowest, which it also tried at 24 other places. Another learned potential climbed from 32 copies of the lowest tops. DFT tried 2 of the lowest paths, and a lower one may exist. Moves between sites and conformers are taken to be faster than the step. One calculator jumped between all these structures, which is the likely cause of any warning on its trajectory's energy.", "known_errors": ["Against 15 barriers of small molecules on Ru, Rh, Ir and NiAl, derived from measurements (three are those of functionals that match molecular beams, one of them RPBE), the mean absolute error was 0.41 eV (46% of the mean size) in rev-vdW-DF2, 0.50 (55%) in r²SCAN+rVV10, 0.35 (39%) in optB88-vdW and 0.16 (18%) in RPBE. On average rev-vdW-DF2 put the 7 from the gas 0.56 eV (77%) too low, the 5 splittings on the surface 0.29 eV (31%) too low and the 3 recombinations 0.28 eV (22%) too high. In rev-vdW-DF2, 29 differences between them of over 0.2 eV (0.87 on average) were 58% off, and 86% had the right sign. So rev-vdW-DF2 missed our pass mark (0.2 eV and 25%, with differences under 50% off and 85% right in sign). RPBE met it. Trends between faces are barely tested. No measured case had a halogen, a precursor or a large ligand, or was on Mo or a silicide.", "No measured case had B, Si, P, a bare cluster or a C–C scission, and the error in an energy of formation grows with each atom.", "A random 162 steps were searched again on PET-MAD alone, about three times as hard and from another seed. In rev-vdW-DF2 its top was over 0.1 eV lower (about 14% of a typical barrier) in 24, and that much higher in 11. Only 10 of the lower ones were converged saddles that lead to the products, and those were at most 0.5 eV lower.", "As a test of the program alone, VASP made r²SCAN+rVV10 single points on the same structures for 1099 steps of smaller fragments without spin. Its barriers differed from our DFT code's by a mean 0.004 eV (0.6% of their mean size), and by at most 0.03."], "outcome": "The top is a saddle that was converged on DFT's forces, with a negative curvature along its mode. DFT relaxations from its two sides gave the structures before and after it. Those could stop at 0.05 eV/Å, so either may be a shelf and no true minimum.", "top_above_the_reactants_eV": {"rev-vdW-DF2": 0.91, "r²SCAN+rVV10": 0.92, "optB88-vdW": 0.82, "RPBE": 0.83, "range": "0.10 eV, 11% of their mean size (0.10 eV without RPBE)"}, "reaction_energy_eV": {"rev-vdW-DF2": 0.02, "r²SCAN+rVV10": 0.01, "optB88-vdW": -0.38, "RPBE": -0.59, "range": "0.61 eV, 244% of their mean size (0.40 eV without RPBE)", "signs": "too near zero to tell"}, "rates": {"about": "By transition-state theory, at kT/h over the highest in free energy of the top and the two sides, with no tunnelling, diffusion or count of equivalent paths. Where two fragments meet, a constant is per site, and is to be multiplied by both coverages. The adsorbate's atoms vibrate harmonically on a rigid slab, with imaginary modes and those under 50 cm⁻¹ raised to that, which understates the entropy of what is loosely bound.", "°C": [200, 300, 400], "forward": {"rev-vdW-DF2_zero_point_change_to_the_top_eV": -0.07, "rev-vdW-DF2_prefactor_over_the_top_at_300_°C_per_s": "2.2e+13", "log10_rate_constant_per_s": {"rev-vdW-DF2": [4.3, 6.0, 7.2], "r²SCAN+rVV10": [4.2, 5.9, 7.1], "optB88-vdW": [5.3, 6.8, 7.8], "RPBE": [5.1, 6.7, 7.7], "range": [1.1, 0.9, 0.7], "range_without_RPBE": [1.1, 0.9, 0.7]}}, "backward": {"rev-vdW-DF2_zero_point_change_to_the_top_eV": -0.05, "rev-vdW-DF2_prefactor_over_the_top_at_300_°C_per_s": "7.2e+11", "log10_rate_constant_per_s": {"rev-vdW-DF2": [3.0, 4.5, 5.6], "r²SCAN+rVV10": [2.7, 4.3, 5.4], "optB88-vdW": [-0.4, 1.7, 3.2], "RPBE": [-2.7, -0.2, 1.6], "range": [5.7, 4.7, 4.0], "range_without_RPBE": [3.4, 2.8, 2.4]}}}, "in_rev-vdW-DF2": {"apart": {"ring-C6*": "C to 1 Ir (×3); C to 1 Si; C to 1 Ir and 1 Si (×2)", "chain-C6*": "C to 1 Si (×2); C to 2 Ir and 1 Si"}, "along_the_path": {"before": {"eV_against_the_top_on_the_structures_mesh": -0.82, "parting_C1–C2_Å": 1.44, "bonded": "C to 1 Ir (×3); C to 1 Si (×2); C to 1 Ir and 1 Si"}, "top": {"eV_against_the_top_on_the_structures_mesh": 0.0, "parting_C1–C2_Å": 1.98, "bonded": "C to 2 Ir; C to 1 Ir and 1 Si (×2); C to 1 Ir (×2); C to 1 Si"}, "after": {"eV_against_the_top_on_the_structures_mesh": -0.5, "parting_C1–C2_Å": 2.81, "bonded": "C to 2 Ir; C to 1 Ir and 1 Si (×3); C to 1 Ir (×2)"}}, "at_the_top": {"bonds_to_the_slab_Å": {"C1–Ir(s)": [1.99, 2.49], "C2–Si(s)": [1.88], "C2–Ir(s)": [2.29], "C3–Ir(s)": [2.13], "C4–Si(s)": [2.02], "C4–Ir(s)": [2.22], "C5–Si(s)": [1.92], "C6–Ir(s)": [2.19]}, "own_bonds_Å": {"C2–C3": 1.34, "C3–C4": 1.44, "C4–C5": 1.48, "C1–C6": 1.33, "C5–C6": 1.41}, "bader_charge_e": -2.41, "bader_charges_e": {"C1": -0.22, "C2": -0.73, "C3": -0.15, "C4": -0.54, "C5": -0.59, "C6": -0.18}, "work_function_eV": {"clean": 4.95, "with_it": 5.02}, "d_band_centre_of_the_bonded_atoms_when_clean_eV": -2.11, "largest_move_of_a_slab_atom_Å": 0.56, "wavenumbers_cm-1": "460i 187 264 323 369 411 419 441 477 552 570 605 751 926 1052 1119 1464 1518", "structure_Å": "C1 0.00 0.00 1.07; C2 -0.28 -1.95 1.24; C3 -1.57 -2.27 1.14; C4 -2.79 -1.51 1.10; C5 -2.53 -0.05 1.22; C6 -1.22 0.45 1.33; Ir(s) 1.36 0.32 -0.34; Ir(s) -1.08 1.57 -0.54; Ir(s) -0.81 -3.06 -0.70; Si(s) 1.33 -2.05 0.27; Ir(s) -2.75 -1.04 -1.07; Si(s) -4.53 -2.13 0.28; Si(s) -3.63 1.17 0.24"}}, "run_times": ["a search for a fragment's poses with the learned potential PET-MAD (102 atoms): 721 s on 16 vCPUs (Intel Xeon).", "a search for a step's saddles with the learned potential PET-MAD (102 atoms): 538 s on 16 vCPUs (Intel Xeon).", "rev-vdW-DF2 search for a saddle and its ends in our DFT code, with the learned potential PET-MAD choosing the steps (102 atoms): 1,087 s on 16 vCPUs (Intel Xeon).", "rev-vdW-DF2 relaxation of a slab in our DFT code (96 atoms): 55 s on 16 vCPUs (AMD EPYC).", "rev-vdW-DF2 single point on a slab in our DFT code, with a search for lower electronic states, 3 runs (96 to 102 atoms): 24 to 241 s each on 16 vCPUs (AMD EPYC).", "r²SCAN+rVV10 single point on a slab in our DFT code, with a search for lower electronic states, 2 runs (96 to 102 atoms): 126 to 391 s each on 16 vCPUs (AMD EPYC, Intel Xeon).", "optB88-vdW single point on a slab in our DFT code, with a search for lower electronic states, 2 runs (96 to 102 atoms): 24 to 35 s each on 16 vCPUs (AMD EPYC).", "RPBE single point on a slab in our DFT code, with a search for lower electronic states, 2 runs (96 to 102 atoms): 22 to 55 s each on 16 vCPUs (AMD EPYC, Intel Xeon).", "searches for saddles and their ends with a learned potential, and not DFT (102 atoms): 22 s on one shared H100.", "rev-vdW-DF2 force constants of an adsorbate by finite differences in our DFT code (102 atoms): 1,553 s on 16 vCPUs (Intel Xeon)."]}